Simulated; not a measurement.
{"material": "AlN with Zn on 16.7% of the cation sites and Ti on 16.7% of the cation sites, as a (0001) film at 0% biaxial strain", "series": ["AlN with 8 X on cation sites and 8 Ti on cation sites, in a cell of 48 formula units, as a film at 0% strain: the element X changes", "AlN with n Zn on cation sites and n Ti on cation sites, in a cell of 48 formula units, as a film at 0% strain: the number n changes", "AlN with 8 Zn on cation sites and 8 X on cation sites, in a cell of 48 formula units, as a film at 0% strain: the element X changes", "AlN with 8 Zn on cation sites and 8 Ti on cation sites, in a cell of 48 formula units, as a film: the strain changes"], "method": "Plane-wave PAW DFT in our DFT code, with static nuclei, in a neutral periodic cell of 48 formula units, Al32Zn8Ti8N48. Structures were searched with the learned potential PET-MAD, which also proposed the steps, and relaxed on r²SCAN+rVV10's forces at the k-point (¼, ¼, ¼). Values in r²SCAN, PBEsol and LDA are each relaxed again in that functional, on its own lattice, and HSE06's are single points on the r²SCAN+rVV10 structures. Energies, gaps and charges are taken on four k-points that include Γ, after a search for lower electronic states, which also tries spin in the main method, and in the others if the gap is narrow. A gap is between the last filled and the first empty level there, a defect's included. The smooth cutoff is centred at 570 eV, or 510 eV in HSE06. The film is a bulk cell with no surfaces, whose plane is held at this strain from the same composition's stress-free wurtzite phase (positive is tensile). Its height is free. The cations are in one fixed quasi-random arrangement. Coordinations are Hoppe's effective ones, with their weighted bond lengths. The layered structure is the wurtzite's own cell, relaxed with each column's mean buckling held at zero, so it needn't be a minimum. Two cells' levels are lined up by the mean electrostatic potential at their N atoms. There is no vibrational, surface or interface energy.", "known_errors": ["The checks against measurements give mean differences, for r²SCAN+rVV10 unless another method is named. Our marks were set beforehand. A value's is in brackets, and changes between compositions or stresses have to be within 50% of their size, with 80% going the right way.", "The lattice constant a, against AlScN and GaScN films: 0.8% off on 13 values (mark 1%); the changes are 31% off; 9 of 9 go the right way. This met our marks.", "The ratio c/a, against AlScN, AlBN, GaScN and ZnMgO films: 0.9% off on 20 values (mark 1.5%); the changes are 33% off; 12 of 12 go the right way. This met our marks.", "The HSE06 gap, against AlScN, AlBN, AlYN and ZnMgO films: 12% off on 13 values (mark 10%); the changes are 39% off; 7 of 8 go the right way. This missed our marks.", "The dopant's share past which rock salt is lower than wurtzite, against where it first appears in films: 33% off on 4 values (mark 25%). This missed our marks. It's 49% against 35 to 40% in AlScN, 37% against 58% in ZnMgO, and 19% against 30% in AlCrN.", "Other dopants weren't checked, nor the effects of vacancies or strain.", "VASP's r²SCAN+rVV10 differs by 1% on 7 energies (of 339 meV per formula unit on average).", "In undoped crystals, on 33 energies (of 350 meV per formula unit on average), the differences from the RPA are 3% for r²SCAN+rVV10, 5% for r²SCAN, 9% for PBEsol, 6% for LDA and 4% for HSE06.", "A doped cell's stress-free phases are searched twice, the second time harder. So a lower form may remain.", "Another quasi-random arrangement of the dopants changed 36 energies between phases by 5% on average, and 27 meV per formula unit at most."], "energy_over_the_wurtzite_phase_meV_per_formula_unit": {"layered hexagonal (held flat)": {"r²SCAN+rVV10": 327.9, "r²SCAN": 334.5, "PBEsol": 293.3, "LDA": 296.4, "HSE06": 331.5, "methods_agree_on_the_sign": "yes"}}, "lowest_of_these": {"r²SCAN+rVV10": "wurtzite", "r²SCAN": "wurtzite", "PBEsol": "wurtzite", "LDA": "wurtzite", "HSE06": "wurtzite"}, "changes": {"from": "AlN with Zn on 16.7% of the cation sites and Ti on 16.7% of the cation sites, stress-free", "the layered hexagonal (held flat) phase's energy over the wurtzite phase's, in meV per formula unit": {"r²SCAN+rVV10": 176.7, "r²SCAN": 171.8, "PBEsol": 172.7, "LDA": 182.5, "HSE06": 177.8, "methods_agree_on_the_sign": "yes"}, "the wurtzite phase's gap, in eV": {"r²SCAN+rVV10": 0.0, "r²SCAN": 0.0, "PBEsol": 0.0, "LDA": 0.0, "HSE06": 0.0, "methods_agree_on_the_sign": "too close to tell"}, "the wurtzite phase's last filled and first empty levels, in eV": {"HSE06": [0.0, 0.0]}}, "phases": {"wurtzite": {"search": "PET-MAD relaxed 17 starts, of which 17 kept this phase, and r²SCAN+rVV10 refined 1.", "r²SCAN+rVV10": {"a_A": 3.164, "c_A": 5.029, "c_over_a": 1.59, "mean_u": 0.3833, "least_and_most_buckling_of_a_column_A": [0.46, 0.67], "volume_per_cation_site_A3": 21.79, "by_element": {"Al": {"coordination": 3.9, "bond_A": 1.89, "bader_charge_e": 2.5}, "Zn": {"coordination": 3.9, "bond_A": 2.023, "bader_charge_e": 1.11}, "Ti": {"coordination": 3.9, "bond_A": 1.92, "bader_charge_e": 2.04}, "N": {"coordination": 3.9, "bond_A": 1.911, "bader_charge_e": -2.19}}, "mean_stress_in_the_plane_GPa": 0.0}, "r²SCAN": {"a_A": 3.168, "c_A": 5.039}, "PBEsol": {"a_A": 3.168, "c_A": 5.029}, "LDA": {"a_A": 3.142, "c_A": 4.985}, "gap_eV": {"r²SCAN+rVV10": 1.57, "r²SCAN": 1.58, "PBEsol": 1.35, "LDA": 1.32, "HSE06": 2.49}}, "layered hexagonal (held flat)": {"r²SCAN+rVV10": {"a_A": 3.164, "c_A": 4.51, "c_over_a": 1.426, "mean_u": 0.5, "least_and_most_buckling_of_a_column_A": [0.0, 0.0], "volume_per_cation_site_A3": 19.55, "by_element": {"Al": {"coordination": 3.5, "bond_A": 1.831, "bader_charge_e": 2.52}, "Zn": {"coordination": 3.5, "bond_A": 1.927, "bader_charge_e": 1.14}, "Ti": {"coordination": 3.8, "bond_A": 1.894, "bader_charge_e": 2.04}, "N": {"coordination": 3.5, "bond_A": 1.854, "bader_charge_e": -2.21}}, "mean_stress_in_the_plane_GPa": -28.7}, "r²SCAN": {"a_A": 3.168, "c_A": 4.53}, "PBEsol": {"a_A": 3.168, "c_A": 4.505}, "LDA": {"a_A": 3.142, "c_A": 4.454}, "gap_eV": {"r²SCAN+rVV10": 0.54, "r²SCAN": 0.58, "PBEsol": 0.3, "LDA": 0.22, "HSE06": 1.5}, "last_filled_and_first_empty_levels'_shifts_from_the_wurtzite_phase_eV": {"HSE06": [0.71, -0.28]}}}, "r²SCAN+rVV10_structure_of_the_wurtzite_phase": {"cell_A": [[9.491, 0.0, 0.0], [0.0, 10.959, 0.0], [0.0, 0.0, 10.058]], "fractional_positions": {"Al": "0.9958 0.0026 0.9997; 0.1654 0.2458 0.0021; 0.0032 0.1636 0.2514; 0.9959 0.0030 0.5035; 0.1664 0.2466 0.5048; 0.9998 0.1673 0.7501; 0.1647 0.4124 0.7465; 0.9966 0.6700 0.2557; 0.1648 0.9244 0.2511; 0.9986 0.4986 0.5084; 0.9930 0.6676 0.7449; 0.1648 0.9233 0.7488; 0.3304 0.1647 0.2518; 0.5008 0.4099 0.2508; 0.5009 0.2457 0.5032; 0.3337 0.4981 0.0008; 0.5040 0.7516 0.9923; 0.5017 0.9249 0.2549; 0.5068 0.7560 0.5033; 0.5008 0.9163 0.7499; 0.8339 0.2447 0.9961; 0.6657 0.1624 0.2531; 0.6671 0.0000 0.5008; 0.8335 0.2451 0.5030; 0.6665 0.1643 0.7462; 0.8307 0.4140 0.7469; 0.6636 0.4992 0.9945; 0.8325 0.9232 0.2548; 0.6681 0.4989 0.5047; 0.8319 0.7548 0.5027; 0.6679 0.6671 0.7507; 0.8329 0.9197 0.7509", "Zn": "0.1677 0.4093 0.2543; 0.3406 0.9974 0.0014; 0.3393 0.0045 0.5040; 0.3344 0.1624 0.7473; 0.5038 0.4127 0.7477; 0.3370 0.6716 0.7488; 0.6670 0.9965 0.0003; 0.8252 0.7578 0.9980", "Ti": "0.0000 0.4989 0.9933; 0.1631 0.7549 0.9951; 0.1655 0.7548 0.5015; 0.4993 0.2476 0.9950; 0.3351 0.6680 0.2384; 0.3333 0.4965 0.5013; 0.8361 0.4127 0.2486; 0.6701 0.6685 0.2470", "N": "0.9981 0.0006 0.1908; 0.1640 0.2407 0.1883; 0.9989 0.1669 0.4399; 0.1615 0.4177 0.4532; 0.9989 0.0037 0.6899; 0.1548 0.2533 0.6896; 0.0000 0.1685 0.9409; 0.1692 0.4150 0.9410; 0.9928 0.5088 0.1871; 0.1591 0.7531 0.1942; 0.9963 0.6632 0.4443; 0.1507 0.9128 0.4378; 0.9973 0.5001 0.6968; 0.1524 0.7560 0.6887; 0.0039 0.6611 0.9343; 0.1557 0.9153 0.9388; 0.3327 0.9982 0.2059; 0.5019 0.2474 0.1938; 0.3323 0.1803 0.4373; 0.5073 0.4154 0.4391; 0.3325 0.9865 0.6979; 0.5104 0.2443 0.6849; 0.3314 0.1743 0.9510; 0.4977 0.4196 0.9538; 0.3436 0.5017 0.1928; 0.5036 0.7549 0.1891; 0.3398 0.6703 0.4344; 0.5127 0.9116 0.4382; 0.3229 0.4976 0.6842; 0.5118 0.7513 0.6863; 0.3323 0.6659 0.9614; 0.5023 0.9060 0.9339; 0.6682 0.0011 0.2029; 0.8341 0.2470 0.1894; 0.6693 0.1673 0.4404; 0.8354 0.4152 0.4406; 0.6687 0.9999 0.6886; 0.8341 0.2502 0.6908; 0.6702 0.1748 0.9349; 0.8303 0.4139 0.9419; 0.6673 0.4956 0.1903; 0.8348 0.7540 0.2059; 0.6694 0.6643 0.4383; 0.8349 0.9178 0.4439; 0.6792 0.5059 0.6879; 0.8321 0.7519 0.6902; 0.6591 0.6588 0.9405; 0.8438 0.9224 0.9338"}}, "run_times": ["one phase's search with PET-MAD, and its r²SCAN+rVV10 relaxations in our DFT code, 2 runs (96 atoms): 131 to 194 s each on 8 vCPUs (AMD EPYC).", "one phase's r²SCAN+rVV10 relaxations in our DFT code as a clamped film, with starts and steps from PET-MAD (96 atoms): 273 s on 8 vCPUs (Intel Xeon).", "one route's r²SCAN+rVV10 relaxations and elastic bands in our DFT code, with starts and steps from PET-MAD (96 atoms): 860 s on 8 vCPUs (AMD EPYC 9755).", "r²SCAN+rVV10 single points in our DFT code, with a search for lower electronic states and Bader charges (96 atoms): 867 s on 8 vCPUs (AMD EPYC 9755).", "the phases, bands and saddle relaxed again in r²SCAN, in our DFT code, with steps from PET-MAD (96 atoms): 528 s on 8 vCPUs (AMD EPYC 9755).", "r²SCAN single points in our DFT code, with a search for lower electronic states (96 atoms): 529 s on 8 vCPUs (AMD EPYC 9755).", "the phases, bands and saddle relaxed again in PBEsol, in our DFT code, with steps from PET-MAD (96 atoms): 362 s on 8 vCPUs (AMD EPYC 9755).", "PBEsol single points in our DFT code, with a search for lower electronic states (96 atoms): 202 s on 8 vCPUs (AMD EPYC 9755).", "the phases, bands and saddle relaxed again in LDA, in our DFT code, with steps from PET-MAD (96 atoms): 491 s on 8 vCPUs (AMD EPYC 9755).", "LDA single points in our DFT code, with a search for lower electronic states (96 atoms): 253 s on 8 vCPUs (AMD EPYC 9755).", "HSE06 single points in our DFT code, with a search for lower electronic states (96 atoms): 58 s on one H100."]}